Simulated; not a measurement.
{"formula": "HfTiSbP", "space_group": "P-3m1", "property": "orbital make-up of the electronic states", "method": {"name": "r²SCAN, with Löwdin's projections of the states", "program": "our DFT code", "known_error": "In our tests on 61 crystals, our DFT code and VASP agreed within 0.05 eV on a centre and 1 point on a share nine times in ten, but another choice of orbitals often changes a share by 10 to 60% of itself, and typically moves a centre by 0.1 eV, or by 0.3 for an early metal's d and 0.7 for a metal's p."}, "notes": ["Our DFT code projects the states on free atoms' orbitals, made orthogonal by Löwdin's method, and our own script averages over energy, so counts and shares are approximate.", "A shell's centre is the mean energy of the middle 80% of its filled states, over all its element's atoms, and its marks are the means around their 10% and 90% points. Its count includes its share of the bonds, so a formally empty shell has one too.", "Energies are from the Fermi level, and states are counted down to −17 eV. A shell may have gaps between its marks, so its centre is a mean and needn't be a level. Weight in a distant band can pull a mark far out, and the centre too.", "Densities of states are of both spins, and are converged to about 5%, except beside narrow peaks and in dips. Those at the Fermi level are averaged over about 0.1 eV, so beside a steep edge they take in its tail.", "The rest of the states lies in shells that aren't named, such as most elements' outer s, or in no orbital, as between the atoms. Most metals' empty p shells aren't projected on, so their neighbours' counts and shares take in part of that weight.", "These states are calculated without spin–orbit coupling, which would split Hf 5d and Sb 5p."], "caution": "The crystal's structure or ground state is in some doubt; see the notes after the results.", "structure": {"cell": {"a": 3.725, "c": 12.838}, "sites": [["Hf", "2d", "1/3", "2/3", 0.1077], ["Ti", "2d", "1/3", "2/3", 0.4042], ["Sb", "2d", "1/3", "2/3", 0.7381], ["P", "1a", 0, 0, 0], ["P", "1b", 0, 0, 0.5]], "relaxed_in": "r²SCAN", "starting_structure": "a calculated one from the Open Quantum Materials Database"}, "values": {"filled_shells": {"Hf 5d": {"electrons_per_atom": 3.2, "centre_eV": -3.18, "lower_mark_eV": null, "upper_mark_eV": -0.6}, "Ti 3d": {"electrons_per_atom": 3.0, "centre_eV": -2.22, "lower_mark_eV": -5.9, "upper_mark_eV": -0.4}, "Sb 5s": {"electrons_per_atom": 1.5, "centre_eV": -9.85, "lower_mark_eV": -10.9, "upper_mark_eV": -7.2}, "Sb 5p": {"electrons_per_atom": 3.6, "centre_eV": -3.12, "lower_mark_eV": -5.4, "upper_mark_eV": -1.1}, "P 3p": {"electrons_per_atom": 3.8, "centre_eV": -4.28, "lower_mark_eV": -5.9, "upper_mark_eV": -2.8}}, "states_at_the_fermi_level_per_eV_per_atom": 0.29, "mean_states_per_eV_per_atom_in_ranges_from_the_fermi_level": {"−1.5 to 0 eV": 0.48, "−0.3 to 0 eV": 0.28, "0 to 0.3 eV": 0.28, "0 to 1.5 eV": 0.69}, "shares_at_the_fermi_level_percent": {"Hf 5d": 46, "Ti 3d": 42, "Sb 5p": 5, "P 3p": 2, "Sb 5s": 1, "the rest": 5}, "states_at_the_fermi_level_per_eV_per_atom_of_its_element": {"Hf 5d": 0.53, "Ti 3d": 0.48, "Sb 5s": 0.006, "Sb 5p": 0.053, "P 3p": 0.024}}, "ground_state": {"method": "r²SCAN", "program": "our DFT code", "energy_above_hull_meV_per_atom": 8, "magnetic_order": "none"}, "notes_on_the_results": {"notes": ["Part of Hf 5d lies far down, among the s bands, which pull its lower mark down to −8.6 eV, so that isn't given as a value.", "Within 1.5 eV of the Fermi level the density of states, per eV and atom and averaged over about 0.1 eV, is highest (1.51) at +1.45 eV. Within 1.5 eV of the Fermi level it is lowest (0.22) at −0.10 eV.", "The remaining notes are on the crystal's structure and ground state.", "Another structure of this formula, one from OQMD in space group P6_3mc, lies 6 meV per atom below the crystal."]}, "run_times": {"this_property": ["Our DFT code, r²SCAN single point with density of states (8 atoms, 363 k-points, 2,000-point k-mesh for the density of states): 15 s on 16 vCPUs (Intel Xeon)."]}}